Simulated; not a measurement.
{"material": "VZn₃ on AlSb(001)", "family": "metallic compounds on III–V and II–VI semiconductors", "design": {"semiconductor": "AlSb", "face": "(001)", "contact": "VZn3"}, "name": "VZn₃ on AlSb(001)", "semiconductor": "AlSb", "semiconductor_face": "(001)", "contact": "VZn3", "contact_structure": "relaxed from COD 1527225", "contact_space_group": "Pm-3m", "spin": "none, so any magnetic order is left out", "terminating_element": null, "segregated_element": null, "method": "Periodic cells of alternating semiconductor and contact, each with two interfaces and its own orientation of the contact, which takes the strain. The learned potential PET-MAD chose each cell's endings and arrangement. Our DFT code then relaxed all but the semiconductor's middle in r²SCAN (PAW, 480 eV). A barrier joins r²SCAN's Fermi level to the bulk's HSE06 band edges through the electrostatic potential in that middle, with spin–orbit coupling in the valence edge. It and the interface energy are means of the cell's two interfaces. The interface energy is against the bulk semiconductor and the strained contact, whose strain energy is the learned potential's, at the chemical potentials given, and against the pure element for any added atoms. A relaxation has settled once its forces are under 0.12 eV/Å and the next step promises under 0.03 eV, or once they are under 0.35 eV/Å and two steps have gained under 0.03 eV.", "check_against_measurements": {"summary": "This method failed its comparison with measurements on such contacts. Against 47 published barriers of cleanly laid contacts on III–V crystals, nearly all pure metals and two on an antimony-covered face, it was 0.30 eV off (root mean square), and 0.19 eV too low on average. The difference between two contacts on one crystal was 0.22 eV off, which is worse than the 0.17 eV of predicting none, though the difference between two semiconductors under one metal did beat that. These compounds, the ordered alloys and interface energies are unchecked. So these values are this method's, and aren't known to be a real contact's.", "properties": {}}, "notes": ["with one cell, the barrier is that of the arrangement found, and another search could give a different one", "every interface is clean and at 0 K; the search lets the outer 3 to 4 Å of each crystal mix, which for a reactive metal can take up most or all of the contact, as that may be only 11 Å thick", "the search is short and can miss the lowest arrangement, and the barriers have no image lowering or band bending", "the k-mesh is shifted to leave out the zone's centre, so states at a band's very edge aren't sampled; a negative barrier means that the Fermi level lies in the band, and its size is rough", "VASP supplied the band edges' small steps from the k-mesh to the true extrema, and the spin–orbit shift"], "electron_barrier_eV": 1.23, "hole_barrier_eV": 0.34, "hse06_band_gap_eV": 1.57, "interface_energy_J_per_m2": 0.87, "values_are": "means over the cells", "cells_without_a_result": 0, "barrier_standard_error_eV": 0.14, "barrier_standard_error_is": "from the 0.14 eV by which such a contact's cells usually scatter", "chemical_potentials_against_the_elements_eV": {"Al": -0.27, "Sb": -0.27, "V": -0.17, "Zn": -0.06}, "cells": [{"contact_face": "(100)", "contact_strains_percent": [3.4, 3.4], "area_angstrom2": 76.4, "formula": "Al33Sb36V20Zn73", "electron_barrier_eV": 1.23, "hole_barrier_eV": 0.34, "interface_energy_J_per_m2": 0.87, "k_mesh": [4, 4, 1], "largest_force_eV_per_angstrom": 0.053, "relaxation_settled": true, "thickest_mixed_layer_angstrom": 0.4, "contact_atoms": 93, "contact_atoms_over_3.6_angstrom_from_the_semiconductors": 71, "structure_from_the_learned_potential": {"lattice_angstrom": [[8.74, 0.0, 0.0], [0.0, 8.74, 0.0], [-1.151, 2.1, 44.208]], "species": ["V", "V", "V", "V", "Zn", "Zn", "Zn", "V", "Zn", "Zn", "Zn", "Zn", "Zn", "Zn", "Zn", "Zn", "Zn", "Zn", "Zn", "Zn", "Zn", "Zn", "Sb", "Sb", "Sb", "Sb", "Al", "Al", "Al", "Al", "Sb", "Sb", "Sb", "Sb", "Al", "Al", "Al", "Al", "Sb", "Sb", "Sb", "Sb", "Al", "Al", "Al", "Al", "Sb", "Sb", "Sb", "Sb", "Al", "Al", "Al", "Al", "Sb", "Sb", "Sb", "Sb", "Al", "Al", "Al", "Al", "Sb", "Sb", "Sb", "Sb", "Al", "Al", "Al", "Al", "Sb", "Sb", "Sb", "Sb", "Al", "Al", "Al", "Al", "Sb", "Sb", "Sb", "Sb", "Al", "Al", "Al", "Al", "Sb", "Sb", "Sb", "Sb", "Zn", "Al", "Zn", "Zn", "Zn", "Zn", "Zn", "Zn", "Zn", "Zn", "Zn", "Zn", "Zn", "V", "V", "Zn", "Zn", "Zn", "Zn", "V", "V", "V", "Zn", "Zn", "Zn", "Zn", "Zn", "Zn", "Zn", "Zn", "Zn", "Zn", "V", "V", "V", "V", "V", "Zn", "Zn", "Zn", "Zn", "Zn", "Zn", "Zn", "Zn", "Zn", "Zn", "Zn", "Zn", "Zn", "Zn", "Zn", "V", "V", "V", "V", "V", "Zn", "Zn", "Zn", "Zn", "Zn", "Zn", "Zn", "Zn", "Zn", "Zn", "Zn", "Zn", "Zn", "Zn", "Zn"], "cartesian_positions_angstrom": [[0.429, 7.546, -17.495], [7.384, 2.265, -17.459], [3.928, 0.497, -17.443], [5.689, 5.755, -17.438], [1.264, 1.438, -17.427], [4.763, 3.154, -17.394], [8.31, 4.891, -17.394], [2.184, 4.041, -17.38], [6.575, 8.389, -17.373], [3.064, 6.618, -17.347], [2.076, 8.4, -15.749], [6.509, 3.987, -15.696], [3.019, 2.314, -15.659], [4.905, 7.453, -15.648], [7.45, 6.598, -15.619], [5.681, 1.41, -15.604], [0.449, 3.189, -15.596], [1.27, 5.75, -15.601], [8.283, 0.573, -15.58], [3.914, 4.907, -15.416], [3.719, 0.277, -14.034], [1.113, 8.562, -13.446], [4.495, 2.682, -13.201], [0.031, 2.236, -13.158], [8.685, 6.182, -13.132], [4.299, 6.514, -13.138], [2.271, 2.231, -11.664], [6.51, 6.457, -11.6], [6.6, 2.236, -11.584], [2.141, 6.508, -11.563], [6.56, 8.719, -10.132], [2.195, 0.026, -10.1], [2.181, 4.347, -10.0], [6.545, 4.354, -9.963], [8.74, 0.026, -8.544], [4.386, 8.725, -8.537], [8.744, 4.383, -8.457], [4.351, 4.355, -8.451], [4.371, 6.563, -6.956], [4.37, 2.15, -6.956], [0.004, 6.594, -6.964], [-0.002, 2.181, -6.954], [6.555, 2.185, -5.408], [6.555, 6.555, -5.408], [2.185, 2.185, -5.408], [2.185, 6.555, -5.408], [6.555, 4.37, -3.863], [6.555, 0.0, -3.863], [2.185, 4.37, -3.863], [2.185, 0.0, -3.863], [0.0, 0.0, -2.318], [0.0, 4.37, -2.318], [4.37, 0.0, -2.318], [4.37, 4.37, -2.318], [0.0, 2.185, -0.772], [0.0, 6.555, -0.772], [4.37, 2.185, -0.772], [4.37, 6.555, -0.772], [2.185, 6.555, 0.772], [2.185, 2.185, 0.772], [6.555, 6.555, 0.772], [6.555, 2.185, 0.772], [2.185, 0.0, 2.318], [2.185, 4.37, 2.318], [6.555, 0.0, 2.318], [6.555, 4.37, 2.318], [4.37, 4.37, 3.863], [4.37, 0.0, 3.863], [0.0, 4.37, 3.863], [0.0, 0.0, 3.863], [4.37, 6.555, 5.408], [4.37, 2.185, 5.408], [0.0, 6.555, 5.408], [0.0, 2.185, 5.408], [6.552, 2.2, 6.925], [6.556, 6.556, 6.928], [2.181, 2.169, 6.968], [2.189, 6.55, 6.971], [6.538, 0.011, 8.439], [6.562, 4.377, 8.462], [2.209, 4.358, 8.534], [2.161, 8.729, 8.564], [8.72, 4.399, 10.038], [4.398, 8.69, 10.037], [8.659, 0.012, 10.05], [4.422, 4.325, 10.075], [8.373, 6.596, 11.598], [8.666, 2.218, 11.6], [4.836, 2.1, 11.615], [4.425, 6.532, 11.625], [2.013, 5.468, 11.943], [2.439, 2.837, 12.534], [7.173, 2.642, 13.949], [5.43, 6.102, 14.062], [2.826, 7.029, 14.071], [7.993, 5.286, 14.093], [0.109, 7.81, 14.108], [3.646, 0.852, 14.094], [0.918, 1.579, 14.136], [4.614, 3.514, 14.139], [6.247, 0.032, 14.191], [1.894, 4.535, 14.244], [0.131, 3.484, 15.827], [6.295, 4.371, 15.866], [2.737, 2.626, 15.861], [1.894, 8.711, 15.878], [7.133, 6.977, 15.885], [5.395, 1.782, 15.875], [3.69, 5.287, 15.895], [8.001, 0.852, 15.928], [4.516, 7.906, 15.937], [1.049, 6.13, 15.985], [0.145, 7.875, 17.734], [5.409, 6.12, 17.717], [1.907, 4.354, 17.713], [7.141, 2.633, 17.703], [3.632, 0.904, 17.706], [1.02, 1.754, 17.705], [6.261, 0.006, 17.718], [2.791, 7.008, 17.737], [8.01, 5.23, 17.715], [4.515, 3.506, 17.694], [8.013, 0.884, 19.529], [4.524, 7.881, 19.532], [1.026, 6.116, 19.522], [6.266, 4.368, 19.535], [2.772, 2.625, 19.531], [1.897, 0.012, 19.529], [7.14, 6.995, 19.529], [3.651, 5.248, 19.524], [0.147, 3.498, 19.526], [5.392, 1.761, 19.521], [0.152, 7.872, 21.339], [5.394, 6.125, 21.344], [1.9, 4.375, 21.34], [7.143, 2.626, 21.348], [3.647, 0.881, 21.344], [1.022, 1.753, 21.347], [6.27, 0.006, 21.344], [2.773, 6.996, 21.337], [8.016, 5.248, 21.341], [4.516, 3.501, 21.347], [8.02, 0.876, 23.161], [4.518, 7.866, 23.154], [1.028, 6.123, 23.147], [6.261, 4.378, 23.154], [2.772, 2.626, 23.156], [1.9, 0.001, 23.162], [7.144, 6.998, 23.163], [3.641, 5.251, 23.169], [0.149, 3.507, 23.164], [5.39, 1.752, 23.16], [0.169, 7.863, 24.978], [5.395, 6.12, 24.977], [1.891, 4.38, 24.98], [7.13, 2.638, 24.953], [3.653, 0.867, 24.974], [1.038, 1.754, 24.966], [6.265, -0.001, 24.965], [2.766, 6.996, 24.985], [8.02, 5.264, 24.972], [4.506, 3.487, 24.973]]}, "structure_relaxed_in_r2scan": {"lattice_angstrom": [[8.74, 0.0, 0.0], [0.0, 8.74, 0.0], [-1.153, 2.085, 44.283]], "species": ["V", "V", "V", "V", "Zn", "Zn", "Zn", "V", "Zn", "Zn", "Zn", "Zn", "Zn", "Zn", "Zn", "Zn", "Zn", "Zn", "Zn", "Zn", "Zn", "Zn", "Sb", "Sb", "Sb", "Sb", "Al", "Al", "Al", "Al", "Sb", "Sb", "Sb", "Sb", "Al", "Al", "Al", "Al", "Sb", "Sb", "Sb", "Sb", "Al", "Al", "Al", "Al", "Sb", "Sb", "Sb", "Sb", "Al", "Al", "Al", "Al", "Sb", "Sb", "Sb", "Sb", "Al", "Al", "Al", "Al", "Sb", "Sb", "Sb", "Sb", "Al", "Al", "Al", "Al", "Sb", "Sb", "Sb", "Sb", "Al", "Al", "Al", "Al", "Sb", "Sb", "Sb", "Sb", "Al", "Al", "Al", "Al", "Sb", "Sb", "Sb", "Sb", "Zn", "Al", "Zn", "Zn", "Zn", "Zn", "Zn", "Zn", "Zn", "Zn", "Zn", "Zn", "Zn", "V", "V", "Zn", "Zn", "Zn", "Zn", "V", "V", "V", "Zn", "Zn", "Zn", "Zn", "Zn", "Zn", "Zn", "Zn", "Zn", "Zn", "V", "V", "V", "V", "V", "Zn", "Zn", "Zn", "Zn", "Zn", "Zn", "Zn", "Zn", "Zn", "Zn", "Zn", "Zn", "Zn", "Zn", "Zn", "V", "V", "V", "V", "V", "Zn", "Zn", "Zn", "Zn", "Zn", "Zn", "Zn", "Zn", "Zn", "Zn", "Zn", "Zn", "Zn", "Zn", "Zn"], "cartesian_positions_angstrom": [[0.424, 7.558, -17.497], [7.395, 2.287, -17.467], [3.939, 0.524, -17.47], [5.705, 5.765, -17.444], [1.284, 1.452, -17.455], [4.775, 3.174, -17.429], [8.316, 4.899, -17.431], [2.186, 4.044, -17.399], [6.568, 8.399, -17.423], [3.072, 6.626, -17.403], [2.109, 8.402, -15.797], [6.53, 4.003, -15.705], [3.038, 2.312, -15.647], [4.887, 7.467, -15.67], [7.458, 6.611, -15.615], [5.679, 1.419, -15.629], [0.46, 3.211, -15.578], [1.29, 5.777, -15.62], [8.284, 0.593, -15.62], [3.922, 4.898, -15.416], [3.717, 0.264, -14.035], [1.041, 8.513, -13.566], [4.465, 2.656, -13.172], [0.07, 2.225, -13.151], [8.675, 6.13, -13.123], [4.263, 6.501, -13.138], [2.27, 2.252, -11.612], [6.492, 6.465, -11.609], [6.608, 2.211, -11.614], [2.114, 6.507, -11.556], [6.555, 8.716, -10.127], [2.191, 0.022, -10.079], [2.181, 4.362, -9.965], [6.546, 4.341, -9.992], [8.734, 0.022, -8.54], [4.384, 8.712, -8.535], [8.728, 4.383, -8.456], [4.37, 4.342, -8.452], [4.376, 6.551, -6.95], [4.37, 2.142, -6.949], [-0.0, 6.589, -6.956], [-0.007, 2.18, -6.949], [6.555, 2.185, -5.408], [6.555, 6.555, -5.408], [2.185, 2.185, -5.408], [2.185, 6.555, -5.408], [6.555, 4.37, -3.863], [6.555, 0.0, -3.863], [2.185, 4.37, -3.863], [2.185, 0.0, -3.863], [0.0, 0.0, -2.318], [0.0, 4.37, -2.318], [4.37, 0.0, -2.318], [4.37, 4.37, -2.318], [0.0, 2.185, -0.772], [0.0, 6.555, -0.772], [4.37, 2.185, -0.772], [4.37, 6.555, -0.772], [2.185, 6.555, 0.772], [2.185, 2.185, 0.772], [6.555, 6.555, 0.772], [6.555, 2.185, 0.772], [2.185, 0.0, 2.318], [2.185, 4.37, 2.318], [6.555, 0.0, 2.318], [6.555, 4.37, 2.318], [4.37, 4.37, 3.863], [4.37, 0.0, 3.863], [0.0, 4.37, 3.863], [0.0, 0.0, 3.863], [4.37, 6.555, 5.408], [4.37, 2.185, 5.408], [0.0, 6.555, 5.408], [0.0, 2.185, 5.408], [6.548, 2.183, 6.92], [6.557, 6.571, 6.922], [2.178, 2.171, 6.97], [2.189, 6.56, 6.974], [6.523, 0.01, 8.456], [6.573, 4.376, 8.414], [2.202, 4.362, 8.512], [2.155, 8.738, 8.561], [8.71, 4.429, 10.019], [4.378, 8.674, 10.057], [8.657, 0.029, 10.055], [4.441, 4.332, 10.012], [8.284, 6.599, 11.572], [8.617, 2.254, 11.58], [4.801, 2.131, 11.568], [4.408, 6.488, 11.612], [1.942, 5.581, 12.048], [2.412, 2.868, 12.473], [7.168, 2.634, 13.951], [5.452, 6.094, 14.034], [2.851, 7.019, 14.106], [8.025, 5.262, 14.093], [0.121, 7.807, 14.082], [3.681, 0.854, 14.109], [0.931, 1.62, 14.144], [4.614, 3.497, 14.121], [6.266, 0.008, 14.186], [1.906, 4.485, 14.263], [0.135, 3.482, 15.861], [6.298, 4.37, 15.863], [2.762, 2.614, 15.86], [1.902, 8.718, 15.891], [7.147, 6.968, 15.895], [5.424, 1.772, 15.892], [3.704, 5.264, 15.903], [8.011, 0.838, 15.91], [4.536, 7.894, 15.924], [1.064, 6.134, 15.959], [0.157, 7.867, 17.74], [5.415, 6.114, 17.729], [1.912, 4.352, 17.725], [7.151, 2.628, 17.718], [3.643, 0.898, 17.718], [1.028, 1.751, 17.716], [6.279, 0.003, 17.726], [2.8, 7.001, 17.74], [8.018, 5.23, 17.72], [4.526, 3.501, 17.707], [8.025, 0.883, 19.541], [4.532, 7.872, 19.536], [1.03, 6.114, 19.532], [6.27, 4.369, 19.543], [2.778, 2.624, 19.546], [1.905, 0.005, 19.542], [7.149, 6.991, 19.542], [3.656, 5.244, 19.54], [0.154, 3.496, 19.54], [5.4, 1.754, 19.537], [0.155, 7.867, 21.357], [5.399, 6.12, 21.363], [1.904, 4.372, 21.358], [7.146, 2.627, 21.367], [3.651, 0.876, 21.364], [1.028, 1.751, 21.369], [6.273, 0.003, 21.361], [2.781, 6.993, 21.356], [8.019, 5.246, 21.361], [4.524, 3.501, 21.368], [8.019, 0.87, 23.191], [4.523, 7.866, 23.185], [1.032, 6.12, 23.175], [6.271, 4.379, 23.192], [2.777, 2.628, 23.193], [1.904, -0.002, 23.185], [7.148, 6.996, 23.184], [3.647, 5.249, 23.19], [0.153, 3.504, 23.184], [5.398, 1.749, 23.184], [0.168, 7.858, 25.013], [5.395, 6.126, 25.009], [1.894, 4.382, 25.01], [7.138, 2.639, 24.993], [3.656, 0.859, 25.006], [1.035, 1.749, 24.994], [6.274, -0.0, 24.998], [2.771, 6.993, 25.015], [8.025, 5.262, 25.002], [4.514, 3.492, 25.005]]}}], "notes_on_the_results": {"notes": ["the chemical potentials given are in the middle of the range that the two crystals allow; the search could add or remove atoms at those, as if from a reservoir, and the interface energy includes what that gained; had the two crystals been their only source, with pure elements left over, the same cells would give about 1.0 J/m², or less if those elements reacted in turn"]}, "run_times": ["structure search with the learned potential PET-MAD (162 atoms): 903 s on 16 vCPUs (AMD EPYC).", "r²SCAN relaxation in our DFT code (162 atoms): 248 s on 16 vCPUs (Intel Xeon).", "r²SCAN single point in our DFT code (162 atoms): 574 s on 60 vCPUs (AMD EPYC)."]}